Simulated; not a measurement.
{"formula": "Ba2ZrTiO6", "space_group": "Fm-3m", "property": "refractive index and optical absorption", "method": {"name": "r²SCAN by independent particles, moved to HSE06's gap, without excitons, local fields, phonons or spin–orbit coupling", "program": "dft", "known_error": "In our tests on 54 crystals with direct gaps over 1.2 eV, it missed the refractive index measured below the gap by 3% on average, while Abbe numbers were about a quarter too high, and absorption near the edge was often only half the measured."}, "notes": ["The onsets share the error of HSE06's gap. In our tests on 25 oxides of early transition metals to which it gave 2 to 4 eV, HSE06 missed the measured gap, mostly an edge of absorption, by 0.4 eV on average, and was usually too wide.", "The remaining notes are on the crystal's structure and ground state.", "The gap in r²SCAN is typically 20 to 30% too narrow, by our tests."], "values": {"refractive_index_at_long_wavelengths": 2.15, "electronic_permittivity": 4.64, "refractive_index_at_589_nm": 2.22, "abbe_number": 25, "onset_of_direct_absorption_at_1_per_μm_eV": 4.08, "onset_above_band_gap_eV": 0.21, "onset_of_direct_absorption_at_10_per_μm_eV": 4.47, "direct_absorption_at_589_nm_per_μm": 0, "efficiency_of_an_ideal_solar_cell_0.5_μm_thick_by_direct_absorption_percent": 0.0}, "structure": {"cell": {"a": 8.191}, "sites": [["Ba", "8c", 0.25, 0.25, 0.25], ["Zr", "4a", 0, 0, 0], ["Ti", "4b", 0.5, 0.5, 0.5], ["O", "24e", 0.2573, 0, 0]], "relaxed_in": "r²SCAN", "starting_structure": "a calculated one from the Open Quantum Materials Database"}, "ground_state": {"method": "r²SCAN", "program": "dft", "energy_above_hull_meV_per_atom": 1, "magnetic_order": "none"}, "notes_on_the_results": {"notes": ["Every transition is moved up by 1.06 eV, which makes the least direct gap 3.87 eV, as in HSE06. That is also its band gap.", "The transition across r²SCAN's least direct gap, at Γ, is forbidden or nearly so: its Kane energy 2|p|²/m is under 0.01 eV. The first transition at that point whose mean Kane energy is 1 eV or more lies 0.20 eV higher.", "Up to 11 eV, the mean ε₂, smoothed, has peaks of 5.9 at 5.6 eV, 6.2 at 7.1 eV and 4.9 at 9.7 eV."]}, "run_times": {"this_property": ["HSE06 single point (10 atoms, 4×4×4 k-mesh): 9 s on 16 vCPUs (AMD EPYC).", "r²SCAN single point with independent-particle optics, 2 runs (10 atoms, 5×5×5 k-mesh): 7 s (1 k-point for the optics, 37 empty bands) and 72 s (51 empty bands) on 4 vCPUs (AMD EPYC).", "Together these used 7.7 vCPU-minutes."]}}